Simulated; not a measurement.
{"formula": "Cs2RbIrO4", "space_group": "I-4m2", "property": "altermagnetism and spin splitting", "method": {"name": "r²SCAN", "program": "dft", "known_error": "Its classing of a given order agreed with a second analysis for all 137 antiferromagnets in our tests, so it is as sure as the calculated order and structure."}, "notes": ["In the calculated order, spins are opposed in half of the Ir–Ir pairs at 6.13 Å and in half at 6.78 Å. The real crystal's pattern can be another.", "The values leave out spin–orbit coupling.", "The remaining notes are on the crystal's structure and ground state.", "The magnetic orders were compared without spin–orbit coupling, which is strong on Ir, and can change which is lowest.", "r²SCAN can choose the wrong magnetic order, or give one to a crystal that really has none."], "caution": "The crystal's structure or ground state is in some doubt; see the notes after the results.", "structure": {"cell": {"a": 6.779, "c": 7.638}, "sites": [["Cs", "2a", 0, 0, 0], ["Cs", "2c", 0, 0.5, 0.25], ["Rb", "2b", 0, 0, 0.5], ["Ir", "2d", 0, 0.5, 0.75], ["O", "8h", 0.3067, 0.8067, 0.25]], "relaxed_in": "r²SCAN", "starting_structure": "a calculated one from the Alexandria database"}, "values": {"is_altermagnet": false, "largest_spin_moment_within_a_sphere_μB": 0.67}, "ground_state": {"method": "r²SCAN", "program": "dft", "energy_above_hull_meV_per_atom": 12, "magnetic_order": "antiferromagnetic"}, "notes_on_the_results": {"notes": ["It isn't an altermagnet, since a translation takes one spin's atoms to the other's, which makes the two spins' bands the same at every k-point. None of the orders that were searched is one.", "The remaining notes are on the crystal's structure and ground state.", "Without a U, the gap in r²SCAN of a compound with moments on an open d shell can be several times too narrow."]}}